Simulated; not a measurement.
{"formula": "AlCrSe3", "space_group": "Cmc2_1", "property": "one free layer's structure and bands, and the energy to peel it off the crystal", "method": {"name": "r²SCAN+rVV10, with HSE06 for the gap that is marked so", "program": "dft", "known_error": "Layers with moments or a Hubbard U are all but untested against measurement, and in our tests of r²SCAN+rVV10 on others its exfoliation energies lay within the wide scatter of measurements for three crystals and 35% under the one measurement for a fourth, the gaps of 11 monolayers were on average a fifth narrower than tunnelling spectra give on a substrate (which itself narrows them), and the ionisation energies of three dichalcogenides were within 0.15 eV of the usual values on a substrate, so that with the narrow gaps their affinities came out 0.4 to 0.6 eV too large, while wide-gap BN's ionisation energy was 1.5 eV too small. Those tests were all without HSE06."}, "notes": ["X lies along the layer's a, and Y along its b.", "The layer's values leave out spin–orbit coupling.", "The free layer keeps the order of spins that it has within the crystal, and no other was tried.", "The shortest contact between the crystal's layers is Se–Se.", "The layer was relaxed with about 14 Å of vacuum between its images, keeping its symmetry, and wasn't tested for distortions or unstable vibrations. Its cell is converged to about 0.3% by its stress, with any steps made between relaxations in fixed cells.", "The space group and the ground state are the bulk crystal's, as are the sizes of the errors in the later notes, though their warnings about the method hold for the layer too.", "The remaining notes are on the crystal's structure and ground state.", "Without a U, the gap in r²SCAN+rVV10 of a compound with moments on an open d shell can be several times too narrow.", "r²SCAN+rVV10 can choose the wrong magnetic order, or give one to a crystal that really has none."], "caution": "Some of these results are doubtful; see the notes after them.", "structure": {"free_layer": {"layer_group_in_its_standard_setting": "pm2_1n", "cell": {"a": 3.763, "b": 6.142, "gamma": 90.0}, "columns": ["element", "x", "y", "height_Å", "moment_within_its_sphere_μB"], "atoms": [["Al", 0.5, 0.5343, -2.495, 0.02], ["Al", 0.0, 0.0343, 2.495, 0.02], ["Cr", 0.0, 0.9658, -1.536, 2.93], ["Cr", 0.5, 0.4658, 1.536, 2.93], ["Se", 0.0, 0.7002, -3.555, -0.05], ["Se", 0.5, 0.1552, -2.757, -0.07], ["Se", 0.5, 0.7377, -0.435, -0.07], ["Se", 0.0, 0.2377, 0.435, -0.07], ["Se", 0.0, 0.6552, 2.757, -0.07], ["Se", 0.5, 0.2001, 3.555, -0.05]], "relaxed_in": "r²SCAN+rVV10"}, "bulk_crystal": {"cell": {"a": 3.771, "b": 19.368, "c": 6.14}, "sites": [["Al", "4a", 0, 0.1205, 0], ["Cr", "4a", 0, 0.329, 0.0694], ["Se", "4a", 0, 0.1082, 0.38], ["Se", "4a", 0, 0.2272, 0.7981], ["Se", "4a", 0, 0.4337, 0.3329]], "relaxed_in": "r²SCAN+rVV10", "starting_structure": "a calculated one, made by putting other elements into a structure from the Materials Project or the Crystallography Open Database and relaxing it with the learned potential PET-OMat"}}, "values": {"exfoliation_energy_meV_per_Å2": 18.2, "exfoliation_energy_meV_per_atom": 42, "layer_band_gap_eV": 1.0, "layer_gap_is_direct": false, "layer_least_direct_gap_within_one_spin_eV": 1.39, "layer_valence_top_at": "Γ", "layer_conduction_bottom_at": "a point 0.7 of the way from Γ to X", "layer_band_gap_hse06_eV": 1.42, "layer_ionisation_energy_eV": 6.08, "layer_electron_affinity_eV": 5.08, "layer_magnetic_order": "ferromagnetic", "layer_net_moment_μB_per_formula_unit": 3.0, "layer_thickness_between_outermost_nuclei_Å": 7.11, "layer_strain_when_freed_percent": {"least": -0.2, "greatest": 0.0}, "layer_spacing_in_the_crystal_Å": 9.68, "shortest_contact_between_layers_Å": 3.88}, "ground_state": {"method": "r²SCAN+rVV10", "program": "dft", "energy_above_hull_meV_per_atom": 18, "magnetic_order": "ferromagnetic", "kind_of_order_is_decided_in_this_method": false}, "notes_on_the_results": {"notes": ["Where the edges lie is less sure than the gap, since other valleys may come close.", "In HSE06, by the DFT code, at the same positions and without spin–orbit coupling, the layer's gap is 1.42 eV. The crystal's gap in HSE06 is 1.24 eV.", "The remaining notes are on the crystal's structure and ground state.", "The crystal lies 18 meV per atom above another structure of this formula, one built by analogy with a form of GaCrSe₃, in space group Pnma.", "The magnetic order is undecided, since the lowest states are too close to rank with confidence.", "The gap depends on the order: in r²SCAN+rVV10 and on the same k-points, another state, with opposed spins and no net moment, has a gap that is 0.36 eV wider."]}, "run_times": {"this_property": ["r²SCAN+rVV10 single point, 6 runs (10 atoms, 160 k-points, spin-polarised): 12 to 23 s each on 16 vCPUs (AMD EPYC), summing to 96 s.", "r²SCAN+rVV10 single point, 2 runs (10 atoms, spin-polarised, cell with vacuum): 27 s (24 k-points) and 36 s (40 k-points) on 4 vCPUs (AMD EPYC).", "r²SCAN+rVV10 relaxation in a fixed cell, 4 runs (10 atoms, 40 k-points, spin-polarised, cell with vacuum, 4 steps): 15 to 19 s each on 16 vCPUs (AMD EPYC), summing to 67 s.", "r²SCAN+rVV10 single point with band energies, 2 runs (10 atoms, 24 k-points, spin-polarised, cell with vacuum): 21 s (bands at 37 k-points) and 25 s (bands at 58 k-points) on 16 vCPUs (AMD EPYC).", "HSE06 single point with band energies, 4 runs (10 atoms, spin-polarised): from 28 s (36 k-points, bands at 4 k-points) to 67 s (18 k-points, bands at 5 k-points, cell with vacuum) on 16 vCPUs (AMD EPYC), summing to 3.0 min.", "PBEsol+U single point, 12 runs (10 atoms, spin-polarised): from 8 s (8 k-points, cell with vacuum) to 17 s (36 k-points) on 4 vCPUs, summing to 2.5 min.", "PBEsol+U search for the lowest filling of the orbitals, 2 runs (10 atoms, spin-polarised, light settings): 10 s (8 k-points, cell with vacuum) and 16 s (36 k-points) on 4 vCPUs (AMD EPYC).", "Together these used 2.0 vCPU-hours."]}}